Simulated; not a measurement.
{"series": "TiCp2* + H* → Ti(Cp)* + CpH* (CpH is cyclopentadiene, C5H6) (Cp is cyclopentadienyl, C5H5), on the clean faces of conductors", "what_changes": "the face", "about": "These values are gathered from the members' own records, and the series may have further members that aren't given here. A pair of members is compared in the methods that have both. The methods disagree on it if two put it in opposite orders, each by more than any stated margin, and it's otherwise too close to tell if one is within that margin. Signs are counted likewise. A percentage is null where the mean size is within the margin. Agreement between methods doesn't show that they're right.", "quantities": [{"quantity": "the reaction's energy, in eV", "methods_and_checks": ["Plane-wave PAW DFT. rev-vdW-DF2 made the structures and vibrations, from starts that learned potentials proposed, and r²SCAN+rVV10, optB88-vdW and RPBE are single points on those structures. optB88-vdW is close kin to rev-vdW-DF2, so their agreement shows little, and RPBE has no dispersion, so it binds large fragments too weakly. A star marks what is adsorbed. Each fragment is alone in its cell on a clean face, where a film that grows is crowded and rough. Energies are electronic, with no zero-point energy unless they say so. Against 9 binding energies of H, O and small molecules on Ru, Rh and Ir, derived from measurements, the mean absolute error was 0.33 eV (29% of the mean size) in rev-vdW-DF2, 0.49 (43%) in r²SCAN+rVV10, 0.33 (29%) in optB88-vdW and 0.29 (25%) in RPBE. In rev-vdW-DF2, all of them were too strong. RPBE's error is mostly that of NH₃ and two alkanes, which it binds too weakly or not at all. In rev-vdW-DF2, 7 differences between them of over 0.2 eV (0.61 on average) were 25% off, and 100% had the right sign. So rev-vdW-DF2 missed our pass mark (0.2 eV and 25%, with differences under 50% off and 85% right in sign). Trends between faces are barely tested. No measured case had a halogen, a precursor or a large ligand, or was on Mo or a compound. In all 26 whole reactions that were checked against tabulated enthalpies (of metal halides, carbonyls and RuO₄), all four methods put the way from the gaseous precursor to the film too far uphill, by a mean 1.6 to 1.9 eV a molecule (47% to 57% of the mean size). Their spread doesn't show this error, and how it's shared among the steps is unknown."], "members": [{"member": "Al₃Ti(110)", "rev-vdW-DF2": -0.3, "r²SCAN+rVV10": -0.44, "optB88-vdW": -0.33}, {"member": "C49-TiSi₂(021)", "note": "TiCp2* moves an atom of the slab by 1.41 Å, so it doesn't simply lie on the face as that was cut.", "rev-vdW-DF2": -0.7, "r²SCAN+rVV10": -0.68, "optB88-vdW": -0.6, "RPBE": -0.79}, {"member": "C54-TiSi₂(111)", "rev-vdW-DF2": -0.64, "r²SCAN+rVV10": -0.42, "optB88-vdW": -0.6, "RPBE": -0.45}, {"member": "C54-TiSi₂(131)", "note": "TiCp2* has a ring that lies on the slab, and holds its Ti by only one carbon, so it's well on the way to splitting.", "rev-vdW-DF2": 0.7, "r²SCAN+rVV10": 0.6, "optB88-vdW": 0.68, "RPBE": 0.41}, {"member": "TiN(100)", "rev-vdW-DF2": 0.63, "optB88-vdW": 0.62, "RPBE": 0.11}, {"member": "TiSi(210)", "note": "TiCp2* moves an atom of the slab by 0.76 Å, so it doesn't simply lie on the face as that was cut.", "rev-vdW-DF2": 0.48, "r²SCAN+rVV10": 0.47, "optB88-vdW": 0.49, "RPBE": 0.27}, {"member": "Ti₅Si₃(0001)", "note": "TiCp2* has no spin in r²SCAN+rVV10, which would make the slab a stronger magnet. Its energy includes rev-vdW-DF2's change with spin less the clean slab's, of -0.03 eV. TiCp2* had the program's warning on its electronic state: unconfirmed state. H* has no spin in r²SCAN+rVV10, which would make the slab a stronger magnet. Its energy includes rev-vdW-DF2's change with spin less the clean slab's, of -0.03 eV. H* had the program's warning on its electronic state: changed order, unconfirmed state. Ti(Cp)* has no spin in r²SCAN+rVV10, which would make the slab a stronger magnet. Its energy includes rev-vdW-DF2's change with spin less the clean slab's, of -0.05 eV. CpH* has no spin in r²SCAN+rVV10, which would make the slab a stronger magnet. Its energy includes rev-vdW-DF2's change with spin less the clean slab's, of -0.01 eV. CpH* had the program's warning on its electronic state: unconfirmed state.", "rev-vdW-DF2": 1.16, "r²SCAN+rVV10": 1.25, "optB88-vdW": 1.17, "RPBE": 0.51}]}, {"quantity": "the barrier, as the rise from the reactants to the highest of them, the top and the products, in eV", "methods_and_checks": ["Plane-wave PAW DFT. rev-vdW-DF2 made the structures and vibrations, from starts that learned potentials proposed, and r²SCAN+rVV10, optB88-vdW and RPBE are single points on those structures. optB88-vdW is close kin to rev-vdW-DF2, so their agreement shows little, and RPBE has no dispersion, so it binds large fragments too weakly. A star marks what is adsorbed. Each fragment is alone in its cell on a clean face, where a film that grows is crowded and rough. Energies are electronic, with no zero-point energy unless they say so. Against 15 barriers of small molecules on Ru, Rh, Ir and NiAl, derived from measurements (three are those of functionals that match molecular beams, one of them RPBE), the mean absolute error was 0.41 eV (46% of the mean size) in rev-vdW-DF2, 0.50 (55%) in r²SCAN+rVV10, 0.35 (39%) in optB88-vdW and 0.16 (18%) in RPBE. On average rev-vdW-DF2 put the 7 from the gas 0.56 eV (77%) too low, the 5 splittings on the surface 0.29 eV (31%) too low and the 3 recombinations 0.28 eV (22%) too high. In rev-vdW-DF2, 29 differences between them of over 0.2 eV (0.87 on average) were 58% off, and 86% had the right sign. So rev-vdW-DF2 missed our pass mark (0.2 eV and 25%, with differences under 50% off and 85% right in sign). RPBE met it. Trends between faces are barely tested. No measured case had a halogen, a precursor or a large ligand, or was on Mo or a silicide. In all 26 whole reactions that were checked against tabulated enthalpies (of metal halides, carbonyls and RuO₄), all four methods put the way from the gaseous precursor to the film too far uphill, by a mean 1.6 to 1.9 eV a molecule (47% to 57% of the mean size). Their spread doesn't show this error, and how it's shared among the steps is unknown."], "members": [{"member": "Al₃Ti(110)", "note": "The reactants are still whole on both sides of this saddle, so it only changes how they're bound. ", "rev-vdW-DF2": 0.82, "optB88-vdW": 0.75}, {"member": "C49-TiSi₂(021)", "note": "TiCp2* moves an atom of the slab by 1.41 Å, so it doesn't simply lie on the face as that was cut. ", "rev-vdW-DF2": 1.02, "r²SCAN+rVV10": 1.09, "optB88-vdW": 1.1, "RPBE": 1.0}, {"member": "C54-TiSi₂(111)", "r²SCAN+rVV10": 1.76, "optB88-vdW": 1.43, "RPBE": 1.81}, {"member": "C54-TiSi₂(131)", "note": "On the lowest proposed path DFT couldn't converge this step's saddle, so the barrier is only an estimate, which may be too high or too low. TiCp2* has a ring that lies on the slab, and holds its Ti by only one carbon, so it's well on the way to splitting.", "r²SCAN+rVV10": 2.05, "optB88-vdW": 1.94, "RPBE": 1.79}, {"member": "TiN(100)", "r²SCAN+rVV10": 1.2, "optB88-vdW": 1.11, "RPBE": 1.17}, {"member": "TiSi(210)", "note": "On the lowest proposed path DFT couldn't converge this step's saddle, so the barrier is only an estimate, which may be too high or too low. TiCp2* moves an atom of the slab by 0.76 Å, so it doesn't simply lie on the face as that was cut. The minimum just before the top, with the reactants side by side, lies 0.28 eV below them apart, so the barrier from there is that much higher.", "r²SCAN+rVV10": 1.65, "optB88-vdW": 1.43, "RPBE": 1.32}, {"member": "Ti₅Si₃(0001)", "note": "TiCp2* has no spin in r²SCAN+rVV10, which would make the slab a stronger magnet. Its energy includes rev-vdW-DF2's change with spin less the clean slab's, of -0.03 eV. TiCp2* had the program's warning on its electronic state: unconfirmed state. H* has no spin in r²SCAN+rVV10, which would make the slab a stronger magnet. Its energy includes rev-vdW-DF2's change with spin less the clean slab's, of -0.03 eV. H* had the program's warning on its electronic state: changed order, unconfirmed state. Ti(Cp)* has no spin in r²SCAN+rVV10, which would make the slab a stronger magnet. Its energy includes rev-vdW-DF2's change with spin less the clean slab's, of -0.05 eV. CpH* has no spin in r²SCAN+rVV10, which would make the slab a stronger magnet. Its energy includes rev-vdW-DF2's change with spin less the clean slab's, of -0.01 eV. CpH* had the program's warning on its electronic state: unconfirmed state. The top has no spin in r²SCAN+rVV10, which would make the slab a stronger magnet. Its energy includes rev-vdW-DF2's change with spin less the clean slab's, of -0.03 eV. The top had the program's warning on its electronic state: changed order, unconfirmed state. ", "rev-vdW-DF2": 2.11, "r²SCAN+rVV10": 2.26, "optB88-vdW": 2.2, "RPBE": 1.88}]}]}